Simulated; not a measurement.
{"formula": "Ba2MgBiSb", "space_group": "Cmc2_1", "property": "point defect", "of": {"defect": "Ba on Mg's site"}, "method": {"name": "HSE06 supercell at one k-point, with the atoms held where r²SCAN+rVV10 left them after a search in PBEsol, and corrected for its size", "program": "VASP 6.6.1, with our DFT code for the band gap and the permittivities, and pydefect 0.10.1 for the correction"}, "notes": ["Charges from +2 to −2 were calculated, in a supercell of 50 atoms whose images lie 12.8 Å apart. There, at one mean-value k-point, away from Γ, VASP relaxed 15 defect structures with PBEsol, and then, with r²SCAN+rVV10, the best at each charge that the defect held. A relaxation stops, often at its first step in the second functional, once it is predicted to gain under 4 meV more in the first or 8 meV in the second, and that gain is counted. One that runs out of steps may have up to 50 meV left. The size correction (after Kumagai and Oba) uses a static permittivity of 15.3 to 15.9 by axis.", "An electron that might trap itself beside it wasn't sought. Only the nearest neighbours are listed, so longer bonds may be left out.", "The remaining notes are on the crystal's structure and ground state.", "The ground state's two gaps alone don't show whether spin–orbit coupling has inverted the bands.", "Without spin–orbit coupling, the gap in r²SCAN+rVV10 of a compound of Pb, Bi or Po can be far wider than the real one, as it is in PbTe and Bi₂Te₃.", "With spin–orbit coupling a gap in r²SCAN+rVV10 is usually too narrow, unless the bands are inverted, so it needn't be nearer the real one than the gap without."], "caution": "Some of these results are doubtful; see the notes after them.", "values": {"host_band_gap_eV": 1.19, "stable_charges": [0], "transition_levels": []}, "structure": {"cell": {"a": 4.957, "b": 18.597, "c": 8.423}, "sites": [["Ba", "4a", 0, 0.033, 0], ["Ba", "4a", 0, 0.2022, 0.3171], ["Mg", "4a", 0, 0.4085, 0.145], ["Bi", "4a", 0, 0.1693, 0.7258], ["Sb", "4a", 0, 0.44, 0.7946]], "relaxed_in": "r²SCAN+rVV10", "starting_structure": "a calculated one from the Open Quantum Materials Database"}, "ground_state": {"method": "r²SCAN+rVV10", "program": "our DFT code", "energy_above_hull_meV_per_atom": 5, "magnetic_order": "none"}, "notes_on_the_results": {"notes": ["VASP then ran HSE06 on one of the defect's structures and on the perfect cell, with the atoms held. Those are the states that were stable in r²SCAN or might become so, and the hybrid hasn't tested any other charge. The valence-band top is the perfect cell's highest level, moved by r²SCAN's step from its k-point to the true top, and the gap of 1.2 eV is HSE06's by our DFT code. These values leave out spin–orbit coupling, which narrows the ground state's gap by 0.30 eV.", "The defect is neutral at every Fermi level, with no level found in the gap. No positive state was found to be stable in the gap. No negative state was found to be stable in the gap.", "Counting from the valence-band top, the study from r²SCAN+rVV10's energies, in the same gap, has no level in the gap.", "At a charge of 0, it has 2 Bi at 3.29 Å, 2 Sb at 3.31 to 3.34 Å and 3 Ba at 3.71 to 4.00 Å, where Mg had 2 Bi at 2.95 Å, 2 Sb at 3.01 to 3.09 Å and 3 Ba at 3.60 to 4.03 Å.", "Another form of this crystal is 1 meV per atom lower, so this one may be unstable to a distortion that this supercell can't hold."], "on_the_method": {"known_error": "This sort of defect wasn't checked systematically, but donors' levels deeper than 0.1 eV were 0.3 eV from measured ones on average, and anion vacancies' 0.5 eV."}}, "run_times": {"this_property": ["Our DFT code, r²SCAN single point, 2 runs (10 atoms): 15 s (24 k-points) and 37 s (144 k-points) on 4 vCPUs (AMD EPYC).", "Our DFT code, r²SCAN single point with band energies, 2 runs (10 atoms, 24 k-points): 18 s (bands at 9 k-points) and 37 s (bands at 47 k-points) on 4 vCPUs (AMD EPYC).", "Our DFT code, HSE06 single point with band energies (10 atoms, 48 k-points, bands at 2 k-points): 1.8 min on 32 vCPUs (AMD EPYC).", "Our DFT code, r²SCAN single point with band energies (10 atoms, 48 k-points, bands at 4 k-points): 18 s on 4 vCPUs (AMD EPYC).", "Our DFT code, r²SCAN DFPT Γ-point phonons, permittivity and Born charges with their ground state (10 atoms, 60 k-points, 225-point k-mesh for the density and further k-points of its own for the field's response): 2.5 min on 16 vCPUs (AMD EPYC).", "pydefect, finite-size charge corrections, 12 runs: 1 to 2 s each on 4 vCPUs (AMD EPYC), summing to 19 s.", "Its runs, timed or not, include those on the perfect crystal, and the semilocal search for the defect's structures."]}}